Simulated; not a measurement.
{"formula": "KDy(C2O4)(SO4)·H2O", "space_group": "P2_1/c", "property": "surface energy and band edges", "of": {"face": "(0 1 1)", "termination": "2 H (out of OH2), with O (out of OH2) at 0.60 Å and O at 1.05 Å beneath it as cut"}, "method": {"name": "r²SCAN+rVV10 on a slab", "program": "our DFT code"}, "notes": ["The cut isn't flat, but goes round some atoms.", "The slab is bare and stoichiometric. A learned potential (PET-OMat) chose its cut and starting positions, from which r²SCAN+rVV10 relaxed it, with its middle held.", "The remaining notes are on the crystal's structure and ground state.", "Dy is calculated as trivalent, with its 4f electrons held in the core, so their moment and levels are left out. Its PAW file is pslibrary's, regenerated with an added f projector that was set by agreement with VASP.", "The gap in r²SCAN+rVV10 is usually too narrow, but the 4f levels that are left out, above all Pr's and Tb's, can really lie inside a wide gap, and make the real one narrower still."], "caution": "Some of these results are doubtful; see the notes after them.", "structure": {"cell": {"a": 6.498, "b": 8.448, "c": 14.425, "beta": 112.99}, "sites": [["K", "4e", 0.0374, 0.1515, 0.3026], ["Dy", "4e", 0.3304, 0.244, 0.5858], ["H", "4e", 0.0344, 0.0368, 0.9213], ["H", "4e", 0.2695, 0.0334, 0.9172], ["C", "4e", 0.3659, 0.5332, 0.733], ["C", "4e", 0.4113, 0.0376, 0.7791], ["S", "4e", 0.2636, 0.6656, 0.0274], ["O", "4e", 0.0531, 0.7427, 0.961], ["O", "4e", 0.1766, 0.0931, 0.945], ["O", "4e", 0.2168, 0.052, 0.1707], ["O", "4e", 0.2466, 0.0068, 0.5034], ["O", "4e", 0.2625, 0.1278, 0.723], ["O", "4e", 0.3024, 0.6891, 0.1336], ["O", "4e", 0.3482, 0.6088, 0.804], ["O", "4e", 0.3942, 0.554, 0.3449], ["O", "4e", 0.4502, 0.7365, 1.0073]], "relaxed_in": "r²SCAN+rVV10", "starting_structure": "a calculated one from the Materials Project", "slab": {"atoms": 192, "thickness_A": 21.4, "surface_cell": {"a": 6.5, "b": 15.76, "gamma": 93.1}}}, "values": {"surface_energy_J_per_m2": null, "ionisation_energy_eV": null, "electron_affinity_eV": null}, "ground_state": {"method": "r²SCAN+rVV10", "program": "our DFT code", "energy_above_hull_meV_per_atom": 14, "magnetic_order_without_4f_moments": "none"}, "notes_on_the_results": {"notes": ["More than 3.5 Å below the face, neighbouring atoms move 0.7 Å against each other as the slab relaxes, so it may no longer be a piece of this crystal. So its figures are unreliable, and none is given as a value.", "The cut breaks 3.9 Dy–O (2.39 Å) and 3.9 K–O (2.87 to 3.12 Å) bonds per nm², besides 3.9 H···O (1.72 to 1.82 Å) hydrogen bonds, for the two new faces together."], "on_the_method": {"known_error": "None applies, since it gives no value."}}, "run_times": {"this_property": ["The learned potential PET-OMat, first guess at the structure, which DFT may not use (64 atoms): 12 s on 4 vCPUs (Intel Xeon).", "The learned potential PET-OMat, screening and relaxations of candidate slabs, 4 runs: from 6.5 min (at most 128 atoms, 1 face) to 27 min (at most 200 atoms, 6 faces) on 16 vCPUs, summing to 59 min.", "Our DFT code, r²SCAN+rVV10 relaxation in a fixed cell, 5 runs (cell with vacuum): from 30 s (64 atoms, 6 k-points, 8 steps) to 10 min (192 atoms, 6 k-points, 9 steps) on 16 vCPUs, summing to 20 min.", "Our DFT code, r²SCAN+rVV10 single point, 9 runs: from 10 s (64 atoms, 30 k-points) to 3.4 min (192 atoms, 8 k-points, cell with vacuum) on 16 vCPUs (Intel Xeon), summing to 10 min.", "Our DFT code, r²SCAN+rVV10 single point with band energies, 4 runs: from 15 s (64 atoms, 18 k-points, bands at 1 k-point) to 7.2 min (192 atoms, 8 k-points, bands at 17 k-points, cell with vacuum) on 16 vCPUs (Intel Xeon), summing to 11 min.", "Our DFT code, HSE06 single point (64 atoms, 12 k-points): 92 s on 32 vCPUs (AMD EPYC).", "Our DFT code, HSE06 single point (64 atoms, 4 k-points, cell with vacuum): 18 min on 16 vCPUs (AMD EPYC).", "Together these used 32 vCPU-hours.", "These runs were for 3 cuts of its faces together."]}}